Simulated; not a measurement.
{"formula": "VNi9Si2", "space_group": "P4/mmm", "property": "magnetic ground state among collinear orders", "method": {"name": "r²SCAN", "program": "dft", "known_error": "On metals of V to Ni other than oxides and halides in our tests, it told rightly whether a magnet has a net moment or is an antiferromagnet in 82 of 96, made strong magnets' net moments 14% too large on average, and gave moments to 13 of 22 that have no magnetic order. Its competing phases and elements may have used any of our builds. Put on one zero, their energies agreed within 0.13 meV per atom in nine of ten, but about one magnetic run in fifty ended in another state."}, "notes": ["The moments are spins alone, and a site's is that within a sphere whose radius is about 0.4 of its atom's shortest bond.", "A label such as Ni1 counts that element's sites, in the structure's order.", "The polarisation is averaged over about 0.1 eV.", "Moments that are too large can reverse the polarisation's sign, as they do in iron.", "In our tests r²SCAN made most magnetic metals' net moments too large, a few by over half. A weak moment can be several times too large, and even a large one may not be real."], "caution": "Some of these results are doubtful; see the notes after them.", "structure": {"cell": {"a": 3.485, "c": 10.432}, "sites": [["V", "1a", 0, 0, 0], ["Ni", "1c", 0.5, 0.5, 0], ["Ni", "2e", 0, 0.5, 0.5], ["Ni", "2h", 0.5, 0.5, 0.3344], ["Ni", "4i", 0, 0.5, 0.1682], ["Si", "2g", 0, 0, 0.3366]], "relaxed_in": "r²SCAN", "starting_structure": "a calculated one from the Alexandria database"}, "values": {"magnetic_order": "ferromagnetic", "kind_of_order_is_decided_in_this_method": false, "net_moment_μB_per_formula_unit": 0.2, "magnetisation_T": 0.019, "site_moments_μB": {"V": 0.23, "Ni1": -0.04}, "spin_polarisation_at_fermi_level_percent": 31, "list_of_orders": [{"order": "spins opposed in all of the V–V pairs at 3.48 Å and none at 10.43 Å", "energy_meV_per_magnetic_atom": -0.2}, {"order": "parallel spins", "energy_meV_per_magnetic_atom": 0}, {"order": "spins opposed in none of the V–V pairs at 3.48 Å and all at 10.43 Å", "energy_meV_per_magnetic_atom": 0.0}, {"order": "spins opposed in all of the V–V pairs at 3.48 Å and all at 10.43 Å", "energy_meV_per_magnetic_atom": 0.2}]}, "ground_state": {"method": "r²SCAN", "program": "dft", "energy_above_hull_meV_per_atom": 8}, "notes_on_the_results": {"notes": ["By their coarse meshes of k-points, the list's energies can be several meV off.", "The magnetic order is undecided, since the lowest states are too close to rank with confidence. The values are for one of them. DFT often gives a metal weak moments that the real one lacks, so this one's may not be real.", "No state is clearly lower than this one, of those found from eight collinear starts. The list's distances and energies, per V, are from rougher runs with fewer k-points, on the structure relaxed from parallel spins. With the full k-points, and relaxed only where that promised a gain, the best other state lies 0.3 meV per V lower. That is so slight that parallel spins are shown by convention. The list leaves out the state without moments, which lies at +3.7."]}}